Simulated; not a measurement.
{"formula": "Mn2CoIr", "space_group": "I-4m2", "property": "Bader charges", "method": {"name": "r²SCAN, with Bader's analysis of the density", "program": "our DFT code", "known_error": "In our tests on over 100 crystals, our DFT code's and VASP's mean charges of an element differed by 0.01 e in the median, and by about 0.3 e at most, in perchlorates, where our DFT code's match a calculation with all the electrons."}, "notes": ["A Bader charge is not an oxidation state: in a salt it's usually smaller, and in an alloy it also counts how the atoms share the space.", "Our own script averages the atoms' charges, and gives any maximum of the density on a bond between two like atoms of a non-metal or metalloid to those atoms.", "Electrons between the atoms, as in an electride, count as an atom's unless the density has a maximum there.", "The values leave out spin–orbit coupling.", "The remaining notes are on the crystal's structure and ground state.", "r²SCAN puts the magnetic metals Cr, Fe and Co too low in energy beside many of their compounds, so one that has been made can seem unstable, most of all where that element is among its competing phases.", "r²SCAN can give a metal moments that are too large, or that the real one lacks, and can choose the wrong order.", "r²SCAN's large moments on Mn made several metals' volumes over 5% too large in our tests."], "values": {"mean_charges_e": {"Mn": 0.62, "Co": 0.05, "Ir": -1.3}, "mean_basin_volumes_Å3": {"Mn": 10.7, "Co": 11.6, "Ir": 19.4}}, "structure": {"cell": {"a": 3.811, "c": 7.205}, "sites": [["Mn", "2a", 0, 0, 0], ["Mn", "2c", 0, 0.5, 0.25], ["Co", "2b", 0, 0, 0.5], ["Ir", "2d", 0, 0.5, 0.75]], "relaxed_in": "r²SCAN", "starting_structure": "a calculated one from the Alexandria database"}, "ground_state": {"method": "r²SCAN", "program": "our DFT code", "energy_above_hull_meV_per_atom": 79, "magnetic_order": "ferrimagnetic"}, "notes_on_the_results": {"notes": ["The remaining notes are on the crystal's structure and ground state.", "Another structure of this formula, one built by analogy with a form of Mn₂RhIr, in space group Fm-3m, lies 21 meV per atom below the crystal."]}, "run_times": {"this_property": ["Our DFT code, r²SCAN single point with Bader charges (4 atoms, 3,888 k-points, spin-polarised): 1.9 min on 4 vCPUs (AMD EPYC)."]}}